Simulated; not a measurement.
{"formula": "BaPdSn", "space_group": "P2_1/c", "property": "plasma frequency and Fermi velocity", "method": {"name": "r²SCAN", "program": "The DFT code and BoltzTraP2 26.3.1", "known_error": "In our tests on 28 metals, its plasma frequencies missed the measured ones by 13% in the median and were mostly too high, most of all in the magnets Fe and FeSn, at 1.7 and 2.6 times the measured."}, "notes": ["BoltzTraP2 interpolated the bands from 468 irreducible k-points. The sums over the Fermi surface are at 300 K, without spin–orbit coupling. The plasma frequency is Drude's, unscreened. All electrons are taken to have one mean free path λ, which isn't calculated. Correlations that make electrons heavier are left out."], "structure": {"cell": {"a": 6.839, "b": 7.072, "c": 8.575, "beta": 122.19}, "sites": [["Ba", "4e", 0.2127, 0.1401, 0.4138], ["Pd", "4e", 0.3807, 0.6024, 0.3263], ["Sn", "4e", 0.2607, 0.6293, 0.5753]], "relaxed_in": "r²SCAN", "starting_structure": "a calculated one from the Open Quantum Materials Database"}, "values": {"plasma_frequency_eV": 1.97, "rms_fermi_velocity_1e5_m_per_s": 4.45, "resistivity_times_mean_free_path_1e-16_ohm_m2": 59.1, "lowest_plasma_frequency_eV": 1.66, "highest_plasma_frequency_eV": 2.47, "resistivity_times_mean_free_path_along_best_axis_1e-16_ohm_m2": 41.0, "resistivity_times_mean_free_path_along_worst_axis_1e-16_ohm_m2": 78.1}, "ground_state": {"method": "r²SCAN", "program": "dft", "energy_above_hull_meV_per_atom": 0, "magnetic_order": "none"}, "notes_on_the_results": {"notes": ["The plasma frequency is 2.47 eV at 11° from [10−1], 1.69 along b and 1.66 at 4° from [101], with a root mean square of 1.97. On their own k-mesh, these sums have 0.22 states per eV and atom at the Fermi level.", "The resistivity times λ is 41.0 × 10⁻¹⁶ Ω m² at 10° from [10−1], 73.6 along b and 78.1 at 5° from [101], with a harmonic mean of 59.1."]}, "run_times": {"this_property": ["r²SCAN single point with band energies, 5 runs (12 atoms, 120 k-points): from 18 s (bands at 77 k-points) to 30 s (bands at 320 k-points) on 16 vCPUs (AMD EPYC), summing to 2.1 min.", "BoltzTraP2, band interpolation and Boltzmann transport, 3 runs (12 atoms, 4 bands): from 2 s (77 irreducible k-points) to 2 s (468 irreducible k-points) on 4 vCPUs (AMD EPYC), summing to 6 s.", "Together these used 34 vCPU-minutes."]}}